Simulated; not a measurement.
{"formula": "BaC2", "space_group": "C2/c", "property": "phonon spectrum", "method": {"name": "harmonic phonons by finite displacements in r²SCAN", "program": "Our DFT code for the forces and phonopy 4.13 for the interpolation, with our own scripts for the force constants and sums", "known_error": "In our tests of r²SCAN on insulators without moments, the highest optical frequency at Γ, without any longitudinal shift, was typically 1.3% from the measured one (91 crystals) and the entropy at 298 K 1.2% (62), with nine in ten within about 6 and 4%, but one soft polar mode was 30% too low."}, "notes": ["The force constants are from frozen waves at 14 distinct wavevectors, on a superlattice that is at least 16 Å across.", "The LO–TO splitting is from Born charges and ε∞ found by perturbation theory in our DFT code with r²SCAN.", "The sums over the modes are given whether or not the crystal survives to each temperature, and leave out anharmonicity and thermal expansion.", "An instability between the calculated wavevectors could be missed, as could a weak one to a uniform strain.", "The Debye temperature is that of a Debye spectrum with the same mean frequency, and can lie far from the usual one, which rests on the sound waves.", "The dispersion's lines are in the reciprocal axes of the conventional cell, and run from Γ up to the wave that doubles the primitive cell. A point with * is interpolated, which is least sure for the lowest branches, and can make a real mode imaginary. At ζ = 0 the longitudinal modes have their shift for that direction.", "Wavevectors q are in the reciprocal axes of the conventional cell.", "The remaining notes are on the crystal's structure and ground state.", "The gap in r²SCAN is typically 20 to 30% too narrow, by our tests."], "structure": {"cell": {"a": 7.572, "b": 4.78, "c": 8.185, "beta": 108.81}, "sites": [["Ba", "4e", 0, 0.1864, 0.25], ["C", "8f", 0.2323, 0.3495, 0.9472]], "relaxed_in": "r²SCAN", "starting_structure": "a calculated one from the Materials Project"}, "values": {"has_imaginary_modes": false, "highest_frequency_cm-1": 1898, "optical_frequencies_at_gamma_cm-1": [46, 72, 100, 172, 173, 177, 178, 180, 212, 213, 217, 218, 277, 1896, 1897], "frequencies_at_zone_boundary_cm-1": {"q = (0, 0, 1/2)": [31, 31, 53, 53, 74, 74, 170, 170, 181, 181, 208, 208, 217, 217, 293, 293, 1897, 1897], "q = (1/2, 1/2, 1/2)": [38, 59, 66, 66, 95, 103, 114, 160, 182, 188, 204, 206, 215, 220, 224, 286, 1897, 1898], "q = (1/2, 1/2, 0)": [44, 53, 71, 79, 82, 104, 127, 145, 182, 188, 200, 207, 213, 216, 262, 264, 1897, 1898], "q = (1, 0, 0)": [50, 65, 65, 77, 106, 123, 145, 188, 191, 191, 192, 198, 208, 228, 240, 296, 1897, 1897], "q = (1, 0, 1/2)": [63, 63, 71, 71, 114, 114, 160, 160, 194, 194, 198, 198, 213, 213, 274, 274, 1897, 1897]}, "dispersion_cm-1": {"(ζ, 0, 0)": {"ζ = 0": [0, 0, 0, 46, 72, 100, 172, 175, 177, 180, 202, 213, 217, 218, 277, 321, 1896, 1897], "ζ = 1/4*": [17, 24, 46, 57, 72, 98, 168, 169, 181, 182, 200, 207, 211, 224, 278, 318, 1896, 1897], "ζ = 1/2": [35, 49, 69, 74, 89, 94, 156, 164, 185, 192, 193, 203, 206, 227, 271, 311, 1896, 1897], "ζ = 3/4*": [47, 67, 68, 73, 99, 116, 145, 175, 187, 191, 197, 198, 211, 222, 256, 301, 1897, 1897], "ζ = 1": [50, 65, 65, 77, 106, 123, 145, 188, 191, 191, 192, 198, 208, 228, 240, 296, 1897, 1897]}, "(0, ζ, 0)": {"ζ = 0": [0, 0, 0, 46, 72, 100, 172, 173, 178, 180, 208, 212, 213, 218, 277, 311, 1896, 1897], "ζ = 1/4*": [27, 44, 58, 61, 81, 84, 146, 168, 181, 189, 203, 205, 208, 221, 253, 302, 1897, 1897], "ζ = 1/2": [53, 63, 80, 80, 83, 88, 110, 158, 185, 193, 194, 207, 208, 224, 237, 285, 1897, 1897], "ζ = 3/4*": [49, 71, 74, 83, 97, 114, 121, 172, 186, 190, 193, 196, 203, 228, 261, 279, 1897, 1897], "ζ = 1": [50, 65, 65, 77, 106, 123, 145, 188, 191, 191, 192, 198, 208, 228, 240, 296, 1897, 1897]}, "(0, 0, ζ)": {"ζ = 0": [0, 0, 0, 46, 72, 100, 172, 173, 177, 180, 212, 213, 217, 218, 277, 304, 1896, 1897], "ζ = 1/8*": [11, 15, 21, 44, 71, 98, 171, 173, 178, 180, 211, 213, 213, 221, 279, 303, 1896, 1897], "ζ = 1/4*": [20, 30, 40, 40, 67, 94, 169, 173, 179, 181, 209, 210, 213, 223, 283, 301, 1896, 1897], "ζ = 3/8*": [27, 35, 42, 58, 62, 86, 169, 171, 180, 181, 207, 210, 213, 221, 288, 298, 1896, 1897], "ζ = 1/2": [31, 31, 53, 53, 74, 74, 170, 170, 181, 181, 208, 208, 217, 217, 293, 293, 1897, 1897]}}, "density_of_states": {"bin_width_cm-1": 100, "percent_of_modes": [29, 32, 26, 1, 0, 0, 0, 0, 0, 0, 0, 0, 0, 0, 0, 0, 0, 0, 11]}, "mean_frequency_cm-1": 348, "mean_frequency_by_element_cm-1": {"Ba": 84, "C": 480}, "debye_temperature_of_the_mean_frequency_K": 668, "widest_gap_cm-1": 1575, "branch_groups": [{"branches": 16, "range_cm-1": [0, 321], "kinetic_energy_percent": {"C": 63, "Ba": 37}}, {"branches": 2, "range_cm-1": [1896, 1898], "kinetic_energy_percent": {"C": 100}}], "zero_point_energy_meV_per_atom": 64.8, "vibrational_free_energy_meV_per_atom": {"50 K": 64, "100 K": 59, "200 K": 40, "298 K": 10, "600 K": -118, "1000 K": -344}, "vibrational_entropy_J_per_K_mol_atoms": {"50 K": 4.8, "100 K": 12.5, "200 K": 24.6, "298 K": 32.8, "600 K": 48.0, "1000 K": 59.7}, "isochoric_heat_capacity_J_per_K_mol_atoms": {"50 K": 7.6, "100 K": 14.7, "200 K": 19.7, "298 K": 21.0, "600 K": 22.5, "1000 K": 23.6}, "isochoric_specific_heat_at_298_K_J_per_g_K": 0.39, "mean_on_site_force_constant_N_per_m": {"Ba": 73, "C": 449}, "rms_displacement_along_one_axis_at_298_K_Å": {"Ba": 0.128, "C": 0.167}, "rms_displacement_along_one_axis_at_0_K_Å": {"Ba": 0.043, "C": 0.084}, "rms_displacement_by_axis_at_298_K_Å": {"Ba": {"a": 0.123, "b": 0.131, "c": 0.133}, "C": {"a": 0.174, "b": 0.16, "c": 0.163}}}, "measured": ["Measured on BaC2 (I4/mmm): heat capacity 21.3 J/(K·mol of atoms) (298.15 K).", "Measured on BaC2 (I4/mmm): heat capacity 63.9 J/(mol K), or 21.3 J/(K·mol of atoms) (298.15 K).", "Measured on BaC2 (I4/mmm): highest zone-centre phonon 1831 cm⁻¹ (powder, Raman).", "Measured on BaC2 (I4/mmm): highest zone-centre phonon 1833 cm⁻¹ (Raman).", "Measured on BaC2 (I4/mmm): standard entropy 87.9 J/(mol K) (298.15 K).", "Measured on BaC2 (tetragonal, I4/mmm): standard entropy 88.7 J/(mol K) (298 K)."], "ground_state": {"method": "r²SCAN", "program": "our DFT code", "energy_above_hull_meV_per_atom": 44, "magnetic_order": "none"}, "repeats": [{"of": "harmonic phonons", "report": ["VASP repeated the harmonic phonons with r²SCAN, on our DFT code's structure, at all its wavevectors. The Born charges and ε∞ are our DFT code's.", "Stability of the harmonic phonons in r²SCAN: no mode is imaginary at the wavevectors that were calculated, and the interpolation finds none between them, though it can miss a weak instability to a uniform strain.", "At Γ the optical modes are at 45, 72, 100, 171, 173, 177, 178, 179, 212, 212, 217, 218, 277, 1892 and 1894 cm⁻¹. That is without the field of a longitudinal wave, which raises no mode above the highest. The whole spectrum's top is 1895 cm⁻¹.", "On the zone's boundary, where a wave doubles the cell, the lowest mode at each point is 30 cm⁻¹ at q = (0, 0, 1/2), 38 cm⁻¹ at q = (1/2, 1/2, 1/2), 44 cm⁻¹ at q = (1/2, 1/2, 0), 50 cm⁻¹ at q = (1, 0, 0) and 63 cm⁻¹ at q = (1, 0, 1/2). The softest has 87% of its kinetic energy on Ba and 13% on C, and moves the atoms mostly along a. Here q is in the reciprocal axes of the conventional cell.", "Branches, with each element's share of their kinetic energy: 16 from 0 to 321 cm⁻¹ (63% C, 37% Ba); 2 from 1892 to 1895 cm⁻¹ (100% C). The gap between them is 1571 cm⁻¹ wide, and the frequency of its upper edge is 5.89 times that of its lower edge.", "The mean frequency is 348 cm⁻¹. By element it is 84 for Ba and 480 for C. At 298 K the root-mean-square displacement along one axis, averaged over all directions, is 0.129 Å for Ba and 0.169 Å for C.", "The zero-point energy is 64.7 meV per atom, and the vibrational free energy, with it, is 10 meV per atom at 298 K, −119 at 600 K and −344 at 1000 K. At 298 K the entropy is 32.8 and the heat capacity at constant volume 21.0 J/(K·mol of atoms), which is 84% of 3R. These leave out anharmonicity and thermal expansion.", "For this check both codes moved the atoms by about 0.025 Å, and not the first run's 0.003, so our test by energy that the electrons kept their state is looser. VASP's energy at rest isn't tested, since the codes' energies can't be compared.", "VASP repeated the forces on our DFT code's structure."], "run_times": {"this_calculation": ["Our DFT code, r²SCAN single point, 10 runs (6 atoms, 192 k-points): 16 to 40 s each on 4 vCPUs (AMD EPYC), summing to 4.2 min.", "Our DFT code, r²SCAN single point, 89 runs: from 8 s (12 atoms, 96 k-points) to 30 s (24 atoms, 48 k-points) on 16 vCPUs, summing to 21 min.", "phonopy, phonon spectrum and thermal properties from given force constants (6 atoms): 2 s on 4 vCPUs (Intel Xeon)."]}}], "notes_on_the_results": {"notes": ["The optical frequencies at Γ are without the shift of the longitudinal modes, which takes none above the highest.", "The zone's boundary is listed only where a wave doubles the cell. The softest mode there has 87% of its kinetic energy on Ba and 13% on C, and moves the atoms mostly along a."]}, "run_times": {"this_property": ["Our DFT code, r²SCAN single point, 11 runs (6 atoms, 192 k-points): 14 to 32 s each on 4 vCPUs (AMD EPYC), summing to 4.0 min.", "Our DFT code, r²SCAN single point, 89 runs: from 6 s (12 atoms, 96 k-points) to 29 s (24 atoms, 48 k-points) on 16 vCPUs, summing to 21 min.", "Our DFT code, r²SCAN DFPT permittivity and Born charges with their ground state (6 atoms, 108 k-points, further k-points of its own for the field's response): 9 s on 16 vCPUs (AMD EPYC).", "phonopy, phonon spectrum and thermal properties from given force constants (6 atoms): 2 s on 4 vCPUs (AMD EPYC).", "phonopy, phonon density of states from given force constants (6 atoms): 2 s on 4 vCPUs (AMD EPYC).", "phonopy, phonon dispersion from given force constants (6 atoms): 2 s on 4 vCPUs (AMD EPYC).", "Together these used 5.8 vCPU-hours."]}}